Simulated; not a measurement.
{"material": "PtSn on AlAs(001)", "family": "metallic compounds on III–V and II–VI semiconductors", "design": {"semiconductor": "AlAs", "face": "(001)", "contact": "PtSn"}, "name": "PtSn on AlAs(001)", "semiconductor": "AlAs", "semiconductor_face": "(001)", "contact": "PtSn", "contact_structure": "relaxed from COD 1539840", "contact_space_group": "P6_3/mmc", "spin": "none, so any magnetic order is left out", "terminating_element": null, "segregated_element": null, "method": "Periodic cells of alternating semiconductor and contact, each with two interfaces and its own orientation of the contact, which takes the strain. The learned potential PET-MAD chose each cell's endings and arrangement. Our DFT code then relaxed all but the semiconductor's middle in r²SCAN (PAW, 480 eV). A barrier joins r²SCAN's Fermi level to the bulk's HSE06 band edges through the electrostatic potential in that middle, with spin–orbit coupling in the valence edge. It and the interface energy are means of the cell's two interfaces. The interface energy is against the bulk semiconductor and the strained contact, whose strain energy is the learned potential's, at the chemical potentials given, which are in the middle of any range that is left free, and against the pure element for any added atoms. That with no reservoir has each cell at the potentials that favour it least, of those that the two crystals allow. A relaxation has settled once its forces are under 0.12 eV/Å and the next step promises under 0.03 eV, or once they are under 0.35 eV/Å and two steps have gained under 0.03 eV.", "check_against_measurements": {"summary": "This method failed its comparison with measurements on such contacts. Against 47 published barriers of cleanly laid contacts on III–V crystals, nearly all pure metals and two on an antimony-covered face, it was 0.30 eV off (root mean square), and 0.19 eV too low on average. The difference between two contacts on one crystal was 0.22 eV off, which is worse than the 0.17 eV of predicting none, though the difference between two semiconductors under one metal did beat that. These compounds, the ordered alloys and interface energies are unchecked. So these values are this method's, and aren't known to be a real contact's.", "properties": {}}, "notes": ["arsenic's chemical potential is against its layers as r²SCAN relaxed them, which lie much further apart than in grey arsenic", "every interface is clean and at 0 K; the search lets the outer 3 to 4 Å of each crystal mix, which for a reactive metal can take up most or all of the contact, as that may be only 11 Å thick", "the search is short and can miss the lowest arrangement, and the barriers have no image lowering or band bending", "the k-mesh is shifted to leave out the zone's centre, so states at a band's very edge aren't sampled; a negative barrier means that the Fermi level lies in the band, and its size is rough", "VASP supplied the band edges' small steps from the k-mesh to the true extrema, and the spin–orbit shift"], "electron_barrier_eV": 0.97, "hole_barrier_eV": 1.02, "hse06_band_gap_eV": 1.99, "interface_energy_J_per_m2": 0.69, "interface_energy_with_no_reservoir_J_per_m2": 1.35, "values_are": "means over the cells", "cells_without_a_result": 0, "barrier_standard_error_eV": 0.1, "barrier_standard_error_is": "from the 0.14 eV by which such a contact's cells usually scatter", "chemical_potentials_against_the_elements_eV": {"Al": -0.63, "As": -0.63, "Pt": -0.67, "Sn": -0.67}, "cells": [{"contact_face": "(10-10)", "contact_strains_percent": [3.6, 2.9], "area_angstrom2": 96.7, "formula": "Al56As48Pt40Sn32", "electron_barrier_eV": 1.0, "hole_barrier_eV": 0.99, "interface_energy_J_per_m2": 0.55, "k_mesh": [6, 2, 1], "largest_force_eV_per_angstrom": 0.076, "relaxation_settled": true, "thickest_mixed_layer_angstrom": 0.0, "contact_atoms": 72, "contact_atoms_over_3.6_angstrom_from_the_semiconductors": 48, "structure_from_the_learned_potential": {"lattice_angstrom": [[4.014, 4.014, 0.0], [-12.041, 12.041, 0.0], [-5.038, 5.035, 39.623]], "species": ["Sn", "Sn", "Sn", "Sn", "Sn", "Sn", "Sn", "Sn", "Pt", "Pt", "Pt", "Pt", "Pt", "Pt", "Pt", "Pt", "Al", "Al", "Al", "Al", "Al", "Al", "Al", "As", "As", "As", "As", "As", "As", "Al", "Al", "Al", "Al", "Al", "Al", "As", "As", "As", "As", "As", "As", "Al", "Al", "Al", "Al", "Al", "Al", "As", "As", "As", "As", "As", "As", "Al", "Al", "Al", "Al", "Al", "Al", "As", "As", "As", "As", "As", "As", "Al", "Al", "Al", "Al", "Al", "Al", "As", "As", "As", "As", "As", "As", "Al", "Al", "Al", "Al", "Al", "Al", "As", "As", "As", "As", "As", "As", "Al", "Al", "Al", "Al", "Al", "Al", "As", "As", "As", "As", "As", "As", "Al", "Al", "Al", "Al", "Al", "Al", "As", "As", "As", "As", "As", "As", "Al", "Al", "Al", "Al", "Al", "Al", "Al", "Pt", "Pt", "Pt", "Pt", "Pt", "Pt", "Pt", "Pt", "Sn", "Sn", "Sn", "Sn", "Sn", "Sn", "Sn", "Sn", "Pt", "Pt", "Pt", "Pt", "Pt", "Pt", "Pt", "Pt", "Sn", "Sn", "Sn", "Sn", "Sn", "Sn", "Sn", "Sn", "Pt", "Pt", "Pt", "Pt", "Pt", "Pt", "Pt", "Pt", "Sn", "Sn", "Sn", "Sn", "Sn", "Sn", "Sn", "Sn", "Pt", "Pt", "Pt", "Pt", "Pt", "Pt", "Pt", "Pt"], "cartesian_positions_angstrom": [[-3.991, 8.014, -13.895], [2.014, 2.006, -13.949], [-6.915, 11.161, -13.79], [-1.082, 4.883, -13.804], [-1.495, 1.499, -12.624], [-6.508, 14.549, -12.611], [-7.53, 7.596, -12.453], [-0.473, 8.444, -12.471], [-3.309, 9.193, -11.492], [0.985, 1.068, -11.639], [-4.7, 6.846, -11.498], [-8.016, 10.056, -11.502], [3.049, 2.939, -11.644], [0.004, 5.985, -11.512], [-6.226, 12.157, -11.201], [-1.788, 3.887, -11.217], [0.718, 3.512, -10.849], [-8.728, 12.536, -10.849], [-2.366, 6.447, -10.531], [-5.644, 9.598, -10.534], [-1.998, 10.033, -9.608], [1.434, 6.204, -9.53], [-9.456, 9.85, -9.524], [1.932, 4.012, -8.62], [-9.962, 12.048, -8.624], [-5.954, 11.71, -8.531], [-2.075, 4.346, -8.539], [-5.996, 8.141, -8.477], [-2.033, 7.913, -8.477], [4.013, 4.016, -7.21], [-0.042, 4.022, -7.125], [-7.991, 12.03, -7.122], [-7.996, 8.043, -7.079], [-0.032, 8.009, -7.08], [-4.014, 8.026, -7.048], [-8.035, 10.048, -5.665], [-8.014, 14.068, -5.734], [-4.024, 6.006, -5.664], [-4.003, 10.045, -5.663], [-0.013, 1.99, -5.732], [0.006, 6.002, -5.666], [-6.021, 6.021, -4.257], [-6.021, 10.034, -4.257], [-2.007, 2.007, -4.257], [-2.007, 6.021, -4.257], [-10.034, 10.034, -4.257], [2.007, 2.007, -4.257], [-6.021, 8.028, -2.838], [-6.021, 12.041, -2.838], [-2.007, 4.014, -2.838], [-2.007, 8.028, -2.838], [-10.034, 12.041, -2.838], [2.007, 4.014, -2.838], [-4.014, 4.014, -1.419], [-4.014, 8.028, -1.419], [0.0, 0.0, -1.419], [0.0, 4.014, -1.419], [-8.028, 8.028, -1.419], [-8.028, 12.041, -1.419], [-4.014, 6.021, 0.0], [-4.014, 10.034, 0.0], [0.0, 2.007, 0.0], [0.0, 6.021, 0.0], [-8.028, 10.034, 0.0], [-8.028, 14.048, 0.0], [-2.007, 2.007, 1.419], [-2.007, 6.021, 1.419], [-10.034, 10.034, 1.419], [2.007, 2.007, 1.419], [-6.021, 6.021, 1.419], [-6.021, 10.034, 1.419], [-2.007, 4.014, 2.838], [-2.007, 8.028, 2.838], [-10.034, 12.041, 2.838], [2.007, 4.014, 2.838], [-6.021, 8.028, 2.838], [-6.021, 12.041, 2.838], [0.0, 0.0, 4.257], [0.0, 4.014, 4.257], [-8.028, 8.028, 4.257], [-8.028, 12.041, 4.257], [-4.014, 4.014, 4.257], [-4.014, 8.028, 4.257], [-0.024, 2.01, 5.698], [0.027, 6.017, 5.698], [-8.044, 10.034, 5.665], [-8.048, 14.054, 5.682], [-3.993, 6.013, 5.682], [-4.0, 10.035, 5.665], [-6.022, 10.035, 7.046], [-6.036, 14.051, 7.084], [-6.008, 6.02, 7.081], [-1.981, 6.001, 7.101], [1.983, 2.027, 7.104], [-2.005, 2.005, 7.169], [-6.007, 8.046, 8.476], [-6.036, 12.022, 8.476], [-1.992, 8.016, 8.492], [-10.051, 12.053, 8.497], [1.992, 3.994, 8.616], [-1.989, 4.032, 8.61], [-4.015, 12.041, 9.861], [-4.001, 8.061, 9.901], [-8.041, 12.013, 9.903], [-4.04, 4.062, 9.968], [-8.0, 16.012, 9.98], [-0.0, 4.013, 10.08], [-8.145, 10.007, 11.297], [-3.898, 10.062, 11.301], [-4.357, 6.098, 11.372], [-7.68, 13.97, 11.377], [0.0, 6.105, 11.469], [0.005, 1.928, 11.488], [-2.202, 6.608, 12.357], [-9.832, 13.466, 12.372], [-6.024, 10.036, 12.424], [-2.464, 10.408, 13.379], [-9.558, 9.66, 13.386], [0.505, 7.32, 13.696], [-0.491, 0.692, 13.708], [-3.908, 5.82, 14.041], [-8.119, 14.24, 14.054], [-1.98, 8.034, 14.339], [-10.05, 12.031, 14.352], [-6.868, 8.75, 14.332], [-5.168, 11.317, 14.331], [-1.061, 3.032, 14.483], [1.078, 4.982, 14.494], [-4.442, 8.51, 15.296], [-7.588, 11.554, 15.317], [-1.503, 5.52, 15.443], [1.515, 2.499, 15.464], [-4.891, 5.116, 16.632], [-7.147, 14.959, 16.646], [-1.995, 2.006, 16.795], [-8.038, 8.039, 16.735], [2.485, 3.493, 17.84], [-0.505, 6.576, 17.784], [-3.484, 9.54, 17.705], [-6.556, 12.513, 17.736], [0.515, 1.454, 17.811], [-2.475, 4.536, 17.821], [-5.501, 7.563, 17.708], [-8.575, 10.542, 17.727], [-9.027, 13.018, 18.902], [0.007, 4.022, 18.907], [-3.016, 7.058, 18.843], [-6.029, 10.032, 18.827], [-0.491, 0.499, 20.185], [-3.505, 3.512, 20.161], [-6.531, 6.54, 20.084], [-9.554, 9.542, 20.109], [1.012, 5.023, 21.268], [-2.014, 8.05, 21.201], [-5.038, 11.048, 21.19], [-8.031, 14.04, 21.257], [-0.992, 3.014, 21.255], [-4.019, 6.041, 21.19], [-7.043, 9.038, 21.206], [-10.035, 12.031, 21.272], [1.513, 2.51, 22.379], [-1.515, 5.536, 22.299], [-4.524, 8.55, 22.279], [-7.526, 11.527, 22.357], [-1.983, 2.013, 23.618], [-5.02, 5.033, 23.553], [-8.063, 8.04, 23.564], [-11.048, 11.04, 23.638], [-0.494, 6.569, 24.637], [-3.572, 9.554, 24.653], [-6.528, 12.511, 24.734], [2.535, 3.545, 24.753], [-2.468, 4.524, 24.671], [-5.547, 7.51, 24.618], [-8.567, 10.512, 24.731], [0.499, 1.546, 24.757]]}, "structure_relaxed_in_r2scan": {"lattice_angstrom": [[4.014, 4.014, 0.0], [-12.041, 12.041, 0.0], [-5.012, 4.999, 39.571]], "species": ["Sn", "Sn", "Sn", "Sn", "Sn", "Sn", "Sn", "Sn", "Pt", "Pt", "Pt", "Pt", "Pt", "Pt", "Pt", "Pt", "Al", "Al", "Al", "Al", "Al", "Al", "Al", "As", "As", "As", "As", "As", "As", "Al", "Al", "Al", "Al", "Al", "Al", "As", "As", "As", "As", "As", "As", "Al", "Al", "Al", "Al", "Al", "Al", "As", "As", "As", "As", "As", "As", "Al", "Al", "Al", "Al", "Al", "Al", "As", "As", "As", "As", "As", "As", "Al", "Al", "Al", "Al", "Al", "Al", "As", "As", "As", "As", "As", "As", "Al", "Al", "Al", "Al", "Al", "Al", "As", "As", "As", "As", "As", "As", "Al", "Al", "Al", "Al", "Al", "Al", "As", "As", "As", "As", "As", "As", "Al", "Al", "Al", "Al", "Al", "Al", "As", "As", "As", "As", "As", "As", "Al", "Al", "Al", "Al", "Al", "Al", "Al", "Pt", "Pt", "Pt", "Pt", "Pt", "Pt", "Pt", "Pt", "Sn", "Sn", "Sn", "Sn", "Sn", "Sn", "Sn", "Sn", "Pt", "Pt", "Pt", "Pt", "Pt", "Pt", "Pt", "Pt", "Sn", "Sn", "Sn", "Sn", "Sn", "Sn", "Sn", "Sn", "Pt", "Pt", "Pt", "Pt", "Pt", "Pt", "Pt", "Pt", "Sn", "Sn", "Sn", "Sn", "Sn", "Sn", "Sn", "Sn", "Pt", "Pt", "Pt", "Pt", "Pt", "Pt", "Pt", "Pt"], "cartesian_positions_angstrom": [[-4.013, 8.031, -13.893], [2.007, 2.024, -13.959], [-6.896, 11.204, -13.757], [-1.124, 4.882, -13.78], [-1.518, 1.483, -12.609], [-6.514, 14.563, -12.581], [-7.5, 7.646, -12.407], [-0.486, 8.414, -12.434], [-3.418, 9.24, -11.481], [0.951, 1.089, -11.671], [-4.612, 6.813, -11.486], [-8.031, 10.084, -11.476], [3.058, 2.938, -11.659], [0.0, 5.966, -11.489], [-6.262, 12.193, -11.178], [-1.761, 3.838, -11.193], [0.734, 3.512, -10.861], [-8.762, 12.552, -10.862], [-2.342, 6.358, -10.483], [-5.685, 9.676, -10.476], [-2.006, 10.034, -9.676], [1.461, 6.152, -9.533], [-9.492, 9.891, -9.524], [1.922, 3.977, -8.589], [-9.943, 12.073, -8.59], [-5.95, 11.739, -8.503], [-2.072, 4.309, -8.516], [-6.0, 8.134, -8.491], [-2.023, 7.913, -8.503], [4.016, 4.012, -7.208], [-0.042, 4.026, -7.106], [-7.982, 12.026, -7.102], [-7.985, 8.029, -7.075], [-0.04, 8.02, -7.084], [-4.01, 8.024, -7.08], [-8.028, 10.037, -5.656], [-8.015, 14.07, -5.721], [-4.024, 6.015, -5.663], [-4.0, 10.032, -5.66], [-0.011, 1.984, -5.722], [0.002, 6.016, -5.658], [-6.021, 6.021, -4.257], [-6.021, 10.034, -4.257], [-2.007, 2.007, -4.257], [-2.007, 6.021, -4.257], [-10.034, 10.034, -4.257], [2.007, 2.007, -4.257], [-6.021, 8.028, -2.838], [-6.021, 12.041, -2.838], [-2.007, 4.014, -2.838], [-2.007, 8.028, -2.838], [-10.034, 12.041, -2.838], [2.007, 4.014, -2.838], [-4.014, 4.014, -1.419], [-4.014, 8.028, -1.419], [0.0, 0.0, -1.419], [0.0, 4.014, -1.419], [-8.028, 8.028, -1.419], [-8.028, 12.041, -1.419], [-4.014, 6.021, 0.0], [-4.014, 10.034, 0.0], [0.0, 2.007, 0.0], [0.0, 6.021, 0.0], [-8.028, 10.034, 0.0], [-8.028, 14.048, 0.0], [-2.007, 2.007, 1.419], [-2.007, 6.021, 1.419], [-10.034, 10.034, 1.419], [2.007, 2.007, 1.419], [-6.021, 6.021, 1.419], [-6.021, 10.034, 1.419], [-2.007, 4.014, 2.838], [-2.007, 8.028, 2.838], [-10.034, 12.041, 2.838], [2.007, 4.014, 2.838], [-6.021, 8.028, 2.838], [-6.021, 12.041, 2.838], [0.0, 0.0, 4.257], [0.0, 4.014, 4.257], [-8.028, 8.028, 4.257], [-8.028, 12.041, 4.257], [-4.014, 4.014, 4.257], [-4.014, 8.028, 4.257], [-0.026, 2.009, 5.695], [0.023, 6.019, 5.695], [-8.042, 10.033, 5.663], [-8.049, 14.053, 5.682], [-3.999, 6.017, 5.681], [-4.008, 10.037, 5.663], [-6.026, 10.038, 7.058], [-6.033, 14.045, 7.088], [-6.016, 6.029, 7.085], [-1.987, 6.007, 7.107], [1.982, 2.022, 7.111], [-2.008, 2.008, 7.172], [-6.025, 8.052, 8.483], [-6.031, 12.024, 8.487], [-2.008, 8.03, 8.488], [-10.044, 12.042, 8.496], [1.98, 3.995, 8.603], [-1.987, 4.036, 8.6], [-4.02, 12.044, 9.906], [-4.019, 8.075, 9.906], [-8.035, 11.997, 9.917], [-4.047, 4.069, 9.956], [-8.004, 16.005, 9.965], [-0.005, 4.015, 10.088], [-8.146, 10.013, 11.337], [-3.912, 10.058, 11.326], [-4.328, 6.105, 11.349], [-7.727, 13.97, 11.364], [0.023, 6.123, 11.446], [-0.032, 1.912, 11.453], [-2.163, 6.569, 12.375], [-9.894, 13.492, 12.389], [-6.027, 10.029, 12.512], [-2.38, 10.368, 13.323], [-9.682, 9.695, 13.336], [0.509, 7.291, 13.718], [-0.503, 0.725, 13.723], [-3.87, 5.78, 14.032], [-8.194, 14.283, 14.049], [-1.962, 8.024, 14.33], [-10.083, 12.034, 14.346], [-6.818, 8.626, 14.329], [-5.223, 11.43, 14.329], [-1.078, 3.052, 14.52], [1.086, 4.961, 14.534], [-4.401, 8.553, 15.264], [-7.633, 11.553, 15.292], [-1.501, 5.524, 15.436], [1.484, 2.488, 15.467], [-4.868, 5.148, 16.615], [-7.17, 14.937, 16.64], [-2.002, 2.013, 16.82], [-8.041, 8.035, 16.746], [2.465, 3.507, 17.844], [-0.528, 6.607, 17.742], [-3.47, 9.529, 17.692], [-6.542, 12.5, 17.722], [0.526, 1.438, 17.794], [-2.466, 4.535, 17.82], [-5.517, 7.586, 17.681], [-8.585, 10.553, 17.709], [-9.017, 13.024, 18.883], [-0.005, 4.029, 18.897], [-3.033, 7.053, 18.82], [-6.034, 10.036, 18.814], [-0.489, 0.502, 20.177], [-3.498, 3.503, 20.144], [-6.524, 6.547, 20.064], [-9.548, 9.533, 20.091], [1.012, 5.025, 21.253], [-2.011, 8.051, 21.166], [-5.04, 11.041, 21.195], [-8.026, 14.04, 21.24], [-0.986, 3.012, 21.267], [-4.011, 6.035, 21.181], [-7.037, 9.036, 21.198], [-10.036, 12.024, 21.241], [1.524, 2.511, 22.368], [-1.519, 5.538, 22.288], [-4.518, 8.546, 22.258], [-7.532, 11.525, 22.344], [-1.98, 1.984, 23.612], [-5.003, 5.009, 23.536], [-8.048, 8.04, 23.554], [-11.035, 11.025, 23.623], [-0.484, 6.564, 24.611], [-3.581, 9.555, 24.642], [-6.508, 12.486, 24.72], [2.57, 3.513, 24.748], [-2.422, 4.487, 24.689], [-5.522, 7.477, 24.586], [-8.573, 10.514, 24.716], [0.496, 1.549, 24.74]]}}, {"contact_face": "(10-11)", "contact_strains_percent": [2.3, -3.0], "area_angstrom2": 80.6, "formula": "Al44As40Pt27Sn24", "electron_barrier_eV": 0.95, "hole_barrier_eV": 1.05, "interface_energy_J_per_m2": 0.83, "rough_electron_barriers_at_the_semiconductors_upper_and_lower_faces_from_the_field_in_its_middle_eV": [1.1, 0.8], "k_mesh": [4, 4, 1], "largest_force_eV_per_angstrom": 0.066, "relaxation_settled": true, "thickest_mixed_layer_angstrom": 0.7, "contact_atoms": 51, "contact_atoms_over_3.6_angstrom_from_the_semiconductors": 27, "structure_from_the_learned_potential": {"lattice_angstrom": [[4.014, 8.028, 0.0], [-8.028, 4.014, 0.0], [-4.287, -0.612, 36.623]], "species": ["Pt", "Pt", "Pt", "Sn", "Sn", "Sn", "Sn", "Pt", "Pt", "Sn", "Sn", "Pt", "Pt", "Pt", "Pt", "Al", "Al", "Al", "Al", "Al", "Pt", "As", "As", "As", "As", "As", "Al", "Al", "Al", "Al", "Al", "As", "As", "As", "As", "As", "Al", "Al", "Al", "Al", "Al", "As", "As", "As", "As", "As", "Al", "Al", "Al", "Al", "Al", "As", "As", "As", "As", "As", "Al", "Al", "Al", "Al", "Al", "As", "As", "As", "As", "As", "Al", "Al", "Al", "Al", "Al", "As", "As", "As", "As", "As", "Al", "Al", "Al", "Al", "Al", "As", "As", "As", "As", "As", "Al", "Al", "Al", "Al", "Al", "As", "As", "As", "As", "As", "Al", "Al", "Al", "Al", "Pt", "Pt", "Sn", "Pt", "Sn", "Pt", "Pt", "Sn", "Sn", "Sn", "Sn", "Pt", "Pt", "Pt", "Sn", "Sn", "Sn", "Pt", "Pt", "Pt", "Sn", "Sn", "Sn", "Pt", "Pt", "Pt", "Sn", "Sn", "Sn", "Pt", "Pt", "Pt", "Sn", "Sn", "Sn"], "cartesian_positions_angstrom": [[-7.9, 4.263, -16.956], [0.052, 6.911, -16.973], [-3.858, 5.652, -16.916], [-0.605, 9.37, -15.792], [-0.594, 2.535, -15.732], [-4.531, 8.043, -15.698], [2.214, 7.046, -15.388], [-3.168, 3.5, -15.375], [0.806, 4.747, -15.351], [-1.695, 5.76, -15.195], [-5.696, 4.593, -15.155], [-3.231, 10.452, -15.006], [-2.191, 8.115, -14.146], [-2.34, 1.192, -14.076], [-6.025, 6.928, -13.755], [3.704, 7.975, -13.09], [0.049, 4.302, -12.913], [-3.135, 3.676, -12.905], [-0.121, 8.127, -12.771], [-4.033, 7.981, -12.603], [-2.207, 5.91, -12.364], [-4.724, 5.618, -12.051], [-0.099, 2.042, -11.607], [-4.077, 10.117, -11.383], [0.237, 6.154, -11.356], [-4.022, 2.043, -11.282], [-6.172, 5.98, -10.047], [-1.865, 5.976, -9.962], [-1.987, 1.978, -9.956], [-2.061, 10.101, -9.954], [2.112, 6.035, -9.783], [-2.033, 8.027, -8.589], [-6.013, 7.956, -8.554], [-1.987, 3.998, -8.536], [-6.047, 4.051, -8.523], [2.025, 8.062, -8.456], [-4.014, 4.025, -7.118], [-4.005, 7.994, -7.113], [-0.036, 8.041, -7.107], [0.009, 4.012, -7.097], [-8.014, 4.023, -7.047], [-0.01, 10.046, -5.692], [-4.01, 6.01, -5.68], [-4.013, 10.009, -5.689], [0.002, 2.021, -5.663], [0.001, 6.027, -5.694], [2.007, 6.021, -4.257], [-2.007, 2.007, -4.257], [-2.007, 6.021, -4.257], [-2.007, 10.034, -4.257], [-6.021, 6.021, -4.257], [2.007, 8.028, -2.838], [-2.007, 4.014, -2.838], [-2.007, 8.028, -2.838], [-6.021, 4.014, -2.838], [2.007, 4.014, -2.838], [-4.014, 8.028, -1.419], [4.014, 8.028, -1.419], [0.0, 4.014, -1.419], [0.0, 8.028, -1.419], [-4.014, 4.014, -1.419], [-4.014, 10.034, 0.0], [0.0, 2.007, 0.0], [0.0, 6.021, 0.0], [-4.014, 2.007, 0.0], [-4.014, 6.021, 0.0], [-2.007, 6.021, 1.419], [-2.007, 10.034, 1.419], [-6.021, 6.021, 1.419], [2.007, 6.021, 1.419], [-2.007, 2.007, 1.419], [-2.007, 8.028, 2.838], [-6.021, 4.014, 2.838], [2.007, 4.014, 2.838], [2.007, 8.028, 2.838], [-2.007, 4.014, 2.838], [0.0, 4.014, 4.257], [0.0, 8.028, 4.257], [-4.014, 4.014, 4.257], [-4.014, 8.028, 4.257], [0.0, 0.0, 4.257], [0.053, 6.019, 5.698], [-4.065, 1.984, 5.696], [-3.998, 6.036, 5.659], [-3.996, 10.029, 5.696], [-0.036, 2.014, 5.665], [-6.036, 6.048, 7.028], [-2.053, 2.015, 7.074], [-1.977, 6.089, 7.072], [2.065, 5.973, 7.158], [-2.035, 9.922, 7.179], [-5.95, 4.022, 8.4], [-1.975, 4.068, 8.434], [1.953, 8.044, 8.517], [-5.879, 7.939, 8.615], [-2.194, 7.936, 8.718], [-3.961, 4.82, 9.656], [0.069, 0.208, 9.734], [0.054, 4.099, 9.85], [-0.073, 7.89, 9.983], [-4.137, 7.245, 10.341], [-0.438, 2.046, 11.245], [-1.073, 10.519, 11.744], [0.303, 6.318, 11.801], [-5.14, 9.354, 11.82], [-3.656, 11.624, 12.093], [-3.806, 4.966, 12.108], [-1.272, 4.254, 12.277], [-6.116, 6.104, 12.272], [-2.237, 7.26, 12.311], [1.754, 8.481, 12.483], [-3.065, 2.806, 13.645], [-2.943, 9.525, 13.598], [1.048, 4.255, 13.678], [-3.757, 5.079, 14.959], [0.284, 6.456, 14.938], [-3.723, 11.778, 14.912], [-2.271, 7.379, 15.118], [1.734, 8.747, 15.196], [-6.282, 6.075, 15.113], [-4.794, 8.393, 15.342], [-0.838, 9.699, 15.354], [-0.806, 3.003, 15.402], [-5.599, 3.931, 16.652], [-1.584, 5.269, 16.659], [2.483, 6.622, 16.664], [-2.332, 7.513, 17.935], [1.726, 8.866, 17.987], [-6.357, 6.19, 17.912], [-0.849, 9.809, 18.134], [-0.843, 3.167, 18.192], [-4.871, 8.477, 18.137], [-3.399, 10.809, 18.39], [-3.416, 4.079, 18.386], [0.614, 5.473, 18.368]]}, "structure_relaxed_in_r2scan": {"lattice_angstrom": [[4.014, 8.028, 0.0], [-8.028, 4.014, 0.0], [-4.286, -0.641, 36.582]], "species": ["Pt", "Pt", "Pt", "Sn", "Sn", "Sn", "Sn", "Pt", "Pt", "Sn", "Sn", "Pt", "Pt", "Pt", "Pt", "Al", "Al", "Al", "Al", "Al", "Pt", "As", "As", "As", "As", "As", "Al", "Al", "Al", "Al", "Al", "As", "As", "As", "As", "As", "Al", "Al", "Al", "Al", "Al", "As", "As", "As", "As", "As", "Al", "Al", "Al", "Al", "Al", "As", "As", "As", "As", "As", "Al", "Al", "Al", "Al", "Al", "As", "As", "As", "As", "As", "Al", "Al", "Al", "Al", "Al", "As", "As", "As", "As", "As", "Al", "Al", "Al", "Al", "Al", "As", "As", "As", "As", "As", "Al", "Al", "Al", "Al", "Al", "As", "As", "As", "As", "As", "Al", "Al", "Al", "Al", "Pt", "Pt", "Sn", "Pt", "Sn", "Pt", "Pt", "Sn", "Sn", "Sn", "Sn", "Pt", "Pt", "Pt", "Sn", "Sn", "Sn", "Pt", "Pt", "Pt", "Sn", "Sn", "Sn", "Pt", "Pt", "Pt", "Sn", "Sn", "Sn", "Pt", "Pt", "Pt", "Sn", "Sn", "Sn"], "cartesian_positions_angstrom": [[-7.904, 4.287, -16.963], [0.058, 6.928, -16.952], [-3.825, 5.684, -16.881], [-0.609, 9.388, -15.766], [-0.631, 2.563, -15.771], [-4.523, 8.059, -15.659], [2.238, 7.026, -15.417], [-3.176, 3.505, -15.367], [0.822, 4.732, -15.341], [-1.673, 5.757, -15.142], [-5.705, 4.612, -15.165], [-3.218, 10.457, -15.033], [-2.169, 8.136, -14.109], [-2.284, 1.153, -14.091], [-5.978, 6.946, -13.688], [3.714, 7.926, -13.084], [0.059, 4.279, -12.916], [-3.174, 3.669, -12.907], [-0.094, 8.124, -12.774], [-3.994, 7.967, -12.558], [-2.241, 5.907, -12.359], [-4.714, 5.587, -11.99], [-0.084, 2.018, -11.614], [-4.093, 10.098, -11.35], [0.218, 6.151, -11.37], [-4.036, 2.039, -11.283], [-6.168, 5.981, -10.028], [-1.879, 5.992, -9.967], [-1.992, 1.978, -9.984], [-2.069, 10.1, -9.955], [2.084, 6.028, -9.78], [-2.032, 8.031, -8.58], [-6.025, 7.957, -8.536], [-1.989, 3.997, -8.548], [-6.048, 4.046, -8.51], [2.02, 8.066, -8.46], [-4.009, 4.021, -7.124], [-4.008, 7.998, -7.114], [-0.032, 8.042, -7.111], [-0.002, 4.01, -7.099], [-8.022, 4.019, -7.053], [-0.007, 10.046, -5.69], [-4.009, 6.01, -5.681], [-4.014, 10.01, -5.684], [0.0, 2.019, -5.661], [-0.001, 6.028, -5.691], [2.007, 6.021, -4.257], [-2.007, 2.007, -4.257], [-2.007, 6.021, -4.257], [-2.007, 10.034, -4.257], [-6.021, 6.021, -4.257], [2.007, 8.028, -2.838], [-2.007, 4.014, -2.838], [-2.007, 8.028, -2.838], [-6.021, 4.014, -2.838], [2.007, 4.014, -2.838], [-4.014, 8.028, -1.419], [4.014, 8.028, -1.419], [0.0, 4.014, -1.419], [0.0, 8.028, -1.419], [-4.014, 4.014, -1.419], [-4.014, 10.034, 0.0], [0.0, 2.007, 0.0], [0.0, 6.021, 0.0], [-4.014, 2.007, 0.0], [-4.014, 6.021, 0.0], [-2.007, 6.021, 1.419], [-2.007, 10.034, 1.419], [-6.021, 6.021, 1.419], [2.007, 6.021, 1.419], [-2.007, 2.007, 1.419], [-2.007, 8.028, 2.838], [-6.021, 4.014, 2.838], [2.007, 4.014, 2.838], [2.007, 8.028, 2.838], [-2.007, 4.014, 2.838], [0.0, 4.014, 4.257], [0.0, 8.028, 4.257], [-4.014, 4.014, 4.257], [-4.014, 8.028, 4.257], [0.0, 0.0, 4.257], [0.047, 6.02, 5.697], [-4.061, 1.989, 5.692], [-4.006, 6.037, 5.658], [-3.995, 10.03, 5.689], [-0.038, 2.017, 5.656], [-6.048, 6.067, 7.039], [-2.047, 2.038, 7.076], [-1.988, 6.087, 7.082], [2.066, 5.965, 7.155], [-2.033, 9.939, 7.177], [-5.956, 4.036, 8.404], [-1.992, 4.073, 8.45], [1.975, 8.054, 8.491], [-5.901, 7.958, 8.619], [-2.191, 7.958, 8.718], [-3.979, 4.824, 9.685], [0.07, 0.199, 9.748], [0.04, 4.175, 9.88], [-0.046, 7.769, 9.906], [-4.137, 7.268, 10.34], [-0.464, 2.065, 11.198], [-1.078, 10.552, 11.748], [0.302, 6.292, 11.753], [-5.152, 9.361, 11.817], [-3.643, 11.635, 12.102], [-3.822, 4.962, 12.125], [-1.257, 4.25, 12.325], [-6.135, 6.112, 12.246], [-2.235, 7.224, 12.297], [1.754, 8.463, 12.462], [-3.036, 2.796, 13.637], [-2.938, 9.513, 13.554], [1.079, 4.27, 13.712], [-3.762, 5.066, 14.95], [0.276, 6.449, 14.938], [-3.726, 11.751, 14.908], [-2.272, 7.37, 15.098], [1.731, 8.729, 15.182], [-6.29, 6.048, 15.1], [-4.777, 8.383, 15.334], [-0.836, 9.696, 15.304], [-0.796, 2.988, 15.398], [-5.609, 3.919, 16.652], [-1.596, 5.246, 16.637], [2.485, 6.614, 16.653], [-2.333, 7.504, 17.901], [1.757, 8.854, 17.985], [-6.344, 6.184, 17.899], [-0.814, 9.789, 18.066], [-0.829, 3.173, 18.192], [-4.856, 8.476, 18.122], [-3.39, 10.795, 18.376], [-3.407, 4.06, 18.369], [0.621, 5.465, 18.354]]}}], "notes_on_the_results": {"notes": ["the search could add or remove atoms at the chemical potentials given, as if from a reservoir, and the interface energy includes what that gained; had the two crystals been their only source, with pure elements left over, the same cells would give 1.35 J/m², or less if those elements reacted in turn"]}, "run_times": ["structure search with the learned potential PET-MAD, 2 runs (135 to 176 atoms): 535 to 804 s each on 16 vCPUs (AMD EPYC, Intel Xeon).", "r²SCAN relaxation in our DFT code, 2 runs (135 to 176 atoms): 117 to 207 s each on 16 vCPUs (AMD EPYC).", "r²SCAN single point in our DFT code (176 atoms): 290 s on 60 vCPUs (AMD EPYC).", "r²SCAN single point in our DFT code (135 atoms): 209 s on 16 vCPUs (AMD EPYC)."]}